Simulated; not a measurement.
{"formula": "V2O5", "space_group": "P2_1/m", "property": "point defect", "of": {"defect": "Si on V's site", "site": ["V", "2e", 0.1953, 0.25, 0.4002]}, "method": {"name": "HSE06 supercell at one k-point, with the atoms held where r²SCAN+rVV10 left them after a search in PBEsol, and corrected for its size", "program": "VASP 6.6.1, with our DFT code for the band gap and the permittivities, and pydefect 0.10.1 for the correction", "known_error": "Only two deep acceptors' levels were checked, which were 0.06 and 0.13 eV deeper than measured."}, "notes": ["Charges from +3 to −1 were calculated, in a supercell of 84 atoms whose images lie 10.0 Å apart. There, at one mean-value k-point, away from Γ, VASP relaxed 16 defect structures with PBEsol, and then, with r²SCAN+rVV10, the best at each charge that the defect held. A relaxation stops, often at its first step in the second functional, once it is predicted to gain under 4 meV more in the first or 8 meV in the second, and that gain is counted. One that runs out of steps may have up to 50 meV left. The size correction (after Kumagai and Oba) uses a static permittivity of 6 to 48 by axis. Of two sites it is on the one that is lowest at a charge of −1, by 1.82 eV in PBEsol. Its other charges were started only there, and on another site its levels may differ.", "Only the nearest neighbours are listed, so longer bonds may be left out.", "In such a compound of V, HSE06's gap may be too wide as well as too narrow, and the levels' depths err with it.", "The remaining notes are on the crystal's structure and ground state.", "The measured crystal that matches it was made under high pressure, and may be only metastable at normal pressure.", "A real form can lie above another if it is made at high pressure or temperature. DFT can also misrank two forms, as r²SCAN puts rutile above anatase, and hcp Co above bcc.", "The gap in r²SCAN+rVV10 is typically 20 to 30% too narrow, by our tests."], "caution": "Some of these results are doubtful; see the notes after them.", "structure": {"cell": {"a": 6.261, "b": 3.537, "c": 7.043, "beta": 90.46}, "sites": [["V", "2e", 0.1953, 0.25, 0.4002], ["V", "2e", 0.742, 0.25, 0.2181], ["O", "2e", 0.0369, 0.25, 0.1983], ["O", "2e", 0.261, 0.25, 0.6958], ["O", "2e", 0.4397, 0.25, 0.3242], ["O", "2e", 0.6765, 0.25, 0.0038], ["O", "2e", 0.8542, 0.25, 0.5325]], "relaxed_in": "r²SCAN+rVV10", "starting_structure": "a measured one from the Crystallography Open Database"}, "values": {"host_band_gap_eV": 2.89, "stable_charges": null, "transition_levels": [{"charges": "+2/-1", "above_valence_band_eV": null, "below_conduction_band_eV": null}]}, "ground_state": {"method": "r²SCAN+rVV10", "program": "our DFT code", "energy_above_hull_meV_per_atom": 16, "magnetic_order": "none"}, "notes_on_the_results": {"notes": ["VASP then ran HSE06 on five of the defect's structures and on the perfect cell, with the atoms held. Those are the states that were stable in r²SCAN or might become so, and the hybrid hasn't tested any other charge. The valence-band top is the perfect cell's highest level, moved by r²SCAN's step from its k-point to the true top, and the gap of 2.9 eV is HSE06's by our DFT code.", "The study in r²SCAN has these doubts. The closed shell at a charge of +1 came out unstable beside a stable open one, from whose structure it wasn't started. So a lower form or spin of it may have been missed, and its energy and levels aren't settled. The hybrid ran only on its structures, so a level beside a charge of +1 isn't settled here either.", "As the Fermi level rises through the gap, the defect's charge seems to go from +2 to −1. (+2/−1) isn't settled, and came out 1.30 eV above the valence-band top and 1.59 eV below the conduction-band bottom. It takes more than one electron at once (negative U), and there the charge +1 lies 0.60 eV higher and 0 lies 0.32 eV higher.", "Counting from the valence-band top, the study from r²SCAN+rVV10's energies, in the same gap, has (+3/+2) at 0.17 eV; (+2/−1) at 1.14 eV. Not all of that study's levels are settled.", "At a charge of −1, it has 5 O at 1.65 to 1.85 Å, where V had 4 O at 1.62 to 1.86 Å. At a charge of +2, with one unpaired electron and 91% of the atoms' spin on two O, it has 6 O at 1.72 to 1.83 Å, where V had 4 O at 1.62 to 1.86 Å, and lies 0.5 Å off the site, and one O atom has moved 1.2 Å off its site.", "At a charge of +3, HSE06 leaves a force of 2.2 eV/Å, net of any in the perfect cell, on an atom of a localised state that misses being stable by 0.49 eV, so that state might gain up to some tenths of an eV by relaxing.", "The remaining notes are on the crystal's structure and ground state.", "The crystal lies 16 meV per atom above another structure of this formula, one from our own calculations in space group P4/n."]}, "run_times": {"this_property": ["Our DFT code, r²SCAN single point, 2 runs (14 atoms): 8 s (60 k-points) and 17 s (252 k-points) on 4 vCPUs.", "Our DFT code, r²SCAN single point with band energies (14 atoms, 60 k-points, bands at 137 k-points): 7 s on 16 vCPUs (AMD EPYC).", "Our DFT code, r²SCAN single point with band energies, 4 runs (14 atoms): from 6 s (60 k-points, bands at 10 k-points) to 11 s (108 k-points, bands at 4 k-points) on 4 vCPUs, summing to 37 s.", "Our DFT code, HSE06 single point with band energies (14 atoms, 72 k-points, bands at 6 k-points): 93 s on 16 vCPUs (AMD EPYC).", "Our DFT code, r²SCAN DFPT Γ-point phonons, permittivity and Born charges with their ground state (14 atoms, 96 k-points, further k-points of its own for the field's response): 23 s on 16 vCPUs (AMD EPYC).", "pydefect, finite-size charge corrections, 20 runs: 2 to 3 s each on 4 vCPUs, summing to 49 s.", "Its runs, timed or not, include those on the perfect crystal, and the semilocal search for the defect's structures."]}}